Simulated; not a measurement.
{"formula": "Co2B", "space_group": "I4/mcm", "property": "relaxed structure and ground state", "method": {"name": "BEEF-vdW", "program": "VASP 6.6.1", "in_general": "The crystal is relaxed with density functional theory in VASP, a plane-wave PAW code, using BEEF-vdW, a nonlocal van der Waals functional that was trained on molecules, solids and surfaces, with spin. DFT starts from a learned potential's guess (PET-MAD or PET-OMat) where that lies near the starting structure, and from the starting structure too where the guess goes far. A few collinear magnetic orders are tried wherever a moment survives, and the relaxation keeps the starting symmetry unless such an order lowers it. All this is at 0 K, for perfectly ordered crystals, without zero-point energy, spin–orbit coupling or a Hubbard U. VASP gives the energies, forces and stresses, and our own optimiser moves the atoms and the cell, with the stress corrected for the finite cutoff."}, "structure": {"cell": {"a": 4.978, "c": 4.287}, "sites": [["Co", "8h", 0.1689, 0.6689, 0], ["B", "4a", 0, 0, 0.25]], "relaxed_in": "BEEF-vdW", "starting_structure": "a measured one from the Crystallography Open Database", "before_relaxation": {"space_group": "I4/mcm", "cell": {"a": 5.016, "c": 4.22}, "sites": [["Co", "8h", 0.1663, 0.6663, 0], ["B", "4a", 0, 0, 0.25]]}}, "values": {"volume_Å3_per_atom": 8.85, "density_g_per_cm3": 8.05, "formation_energy_eV_per_atom": -0.199, "band_gap_eV": 0.0, "magnetic_order": "ferromagnetic", "net_spin_moment_μB_per_formula_unit": 2.35, "largest_atomic_spin_moment_μB": 1.24}, "measured": ["Measured at an unlisted temperature: a = 5.016 Å and c = 4.220 Å (Anisotropy in single-crystal refractory compounds, Proceedings of an international symposium 1, 3, 1968; COD 1511063). The relaxed volume is 0.1% larger. In the measured cell, the relaxed fractional coordinates put every atom within 0.02 Å of its measured place."], "notes_on_the_results": {"notes": ["Relaxed Co₂B: space group I4/mcm, 6 atoms in the primitive cell, 8.85 Å³ per atom, 8.05 g/cm³", "Neighbours: Co has 4 B at 2.14 Å and 11 Co at 2.38 to 2.72 Å. B has 8 Co at 2.14 Å and 2 B at 2.14 Å.", "Formation energy: −0.199 eV per atom, from ferromagnetic hcp Co (space group P6_3/mmc) and α-rhombohedral B (space group R-3m).", "Magnetism: ferromagnetic, with a net moment of 2.35 μB per formula unit (μ₀M = 1.031 T). The moments within atomic spheres, whose radii are about 0.4 of each atom's shortest bond and so grow with it, are Co 1.24, B −0.06 μB.", "This is the lowest state found from 11 collinear starts. On the structure relaxed from parallel spins, rougher runs with fewer k-points give the states these energies in meV per Co, by the share of Co–Co pairs that are opposed: parallel, 0; none at 2.38 Å, half at 2.43 Å, half at 2.62 Å and none at 2.72 Å, +50; none at 2.38 Å, half at 2.43 Å, none at 2.62 Å and half at 2.72 Å, +57; none at 2.38 Å, half at 2.43 Å, half at 2.62 Å and all at 2.72 Å (0.4 to 1.1 μB on Co), +71; all at 2.38 Å, none at 2.43 Å, half at 2.62 Å and half at 2.72 Å (0.9 μB on Co), +85. With each relaxed and with the full k-points, the best other state lies 38 meV per Co higher. The list leaves out further states, from +76 up.", "Band gap (BEEF-vdW): none, so it is a metal. The density of states at the Fermi level, averaged over about 0.1 eV, is 0.81 per eV per atom. Its spin polarisation is 45%, in favour of the minority spin."]}, "run_times": {"this_calculation": ["VASP, BEEF-vdW single point, 13 runs: from 28 s (6 atoms, 5×5×5 k-mesh, spin-polarised, light settings) to 10 min (12 atoms, 256 k-points, spin-polarised, light settings) on 16 vCPUs, summing to 39 min.", "VASP, BEEF-vdW single point (24 atoms, 128 k-points, spin-polarised, light settings): 3.7 min on 32 vCPUs (AMD EPYC).", "The learned potential PET-OMat, finite-difference Hessian to precondition DFT's relaxation, 4 runs: from 8 s to 9 s (both of those: 12 atoms) on 4 vCPUs (AMD EPYC), summing to 34 s.", "VASP, BEEF-vdW relaxation, 4 runs (spin-polarised): from 3.5 min (6 atoms, 7×7×7 k-mesh, 3 steps) to 22 min (12 atoms, 432 k-points, 3 steps) on 16 vCPUs (AMD EPYC), summing to 49 min.", "VASP, BEEF-vdW single point with band energies (6 atoms, 864 k-points, bands at 216 k-points, spin-polarised): 4.4 min on 16 vCPUs (AMD EPYC).", "Together these used 27 vCPU-hours."]}}